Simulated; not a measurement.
{"formula": "Ra2CdPoO6", "space_group": "Fm-3m", "property": "relaxed structure and formation energy", "method": {"name": "r²SCAN", "program": "our DFT code", "known_error": "On oxides and halides in our tests, it missed measured formation enthalpies by 0.07 eV per atom and volumes by 1% on average."}, "notes": ["A learned potential took the relaxation's first steps, and DFT finished it. No distortion of lower symmetry was looked for, except any that an order of spins or orbitals brings, so the crystal may be unstable against one.", "The values with spin–orbit coupling rest on a further run, with no atom moved. All the others leave it out. In our tests on six compounds, our DFT code and VASP differed by 0.01 eV per atom on average in the coupling's effect on the formation energy.", "The hull is built from a list of measured and predicted phases of these elements, in the same method. Most of those were relaxed by a learned potential and then loosely by DFT, which in a few left the potential's cell as it was.", "Without spin–orbit coupling, which lowers free atoms of Tl, Pb, Bi and Po, the cohesive energy is too high.", "The density takes Po's mass number as 209.", "Our list of phases has no other structure of this formula, so none was compared.", "Nearly all the compounds of Po and Ra from which the hull is built are copies of like elements' compounds, so a missing competing phase is likelier than usual.", "Polonium and radium have no stable isotopes, so this crystal is radioactive.", "Without spin–orbit coupling, the gap in r²SCAN of a compound of Pb, Bi or Po can be far wider than the real one, as it is in PbTe and Bi₂Te₃."], "caution": "Some of these results are doubtful; see the notes after them.", "values": {"formation_energy_eV_per_atom": -1.889, "energy_above_hull_meV_per_atom": 0, "cohesive_energy_eV_per_atom": 4.21, "band_gap_eV": 0.14, "gap_is_direct": true, "least_direct_gap_eV": 0.14, "density_g_per_cm3": 8.97, "volume_Å3_per_atom": 16.1, "magnetic_order": "none", "formation_energy_with_spin_orbit_eV_per_atom": -1.813, "band_gap_with_spin_orbit_eV": 0.15, "least_direct_gap_with_spin_orbit_eV": 0.15, "dimensions_of_bonding": 3, "is_polar": false, "nearest_neighbours_Å": {"Po–O": 2.05, "Cd–O": 2.27, "Ra–O": 3.06}, "neighbours": {"Ra": "12 O at 3.06 Å [RaO₁₂ cuboctahedron]", "Cd": "6 O at 2.27 Å [CdO₆ octahedron]", "Po": "6 O at 2.05 Å [PoO₆ octahedron]", "O": "1 Po at 2.05 Å, 1 Cd at 2.27 Å (Po–O–Cd 180°) and 4 Ra at 3.06 Å"}, "shortest_distances_of_other_pairs_Å": {"Ra–Cd": 3.74, "Ra–Po": 3.74}, "lowest_mixture_of_other_formulas": [{"formula": "Ra3PoO6", "space_group": "P2_1/c", "share_of_atoms": 0.667, "formation_energy_eV_per_atom": -2.156, "structure_is_by_analogy": true}, {"formula": "Cd3PoO6", "space_group": "R-3", "share_of_atoms": 0.333, "formation_energy_eV_per_atom": -1.109, "structure_is_by_analogy": true}], "energy_above_that_mixture_meV_per_atom": -81}, "structure": {"cell": {"a": 8.636}, "sites": [["Ra", "8c", 0.25, 0.25, 0.25], ["Cd", "4a", 0, 0, 0], ["Po", "4b", 0.5, 0.5, 0.5], ["O", "24e", 0.2625, 0, 0]], "relaxed_in": "r²SCAN", "before_relaxation": {"source": "a guess, made by putting other elements into another crystal's structure, with its cell estimated from like compounds, by learned potentials and a fit to DFT's volumes", "space_group": "Fm-3m", "cell": {"a": 8.697}, "sites": [["Ra", "8c", 0.25, 0.25, 0.25], ["Cd", "4a", 0, 0, 0], ["Po", "4b", 0.5, 0.5, 0.5], ["O", "24e", 0.2609, 0, 0]]}}, "notes_on_the_results": {"notes": ["With a gap as narrow as this crystal's, r²SCAN can put the wrong valley lowest, as it does in Ge.", "Through its 12 O, Ra shares faces with 6 Ra, 4 Cd and 4 Po, and corners with 12 Ra. Through its 6 O, Cd shares faces with 8 Ra, and corners with 6 Po. Through its 6 O, Po shares faces with 8 Ra, and corners with 6 Cd.", "The formation energy is relative to bcc Ra, hcp Cd, simple cubic Po and O₂ molecules.", "The relaxed crystal is itself among the listed phases, one built by analogy with a form of Ba₂CdTeO₆.", "No moments survive from a start with parallel spins.", "The band gap is direct, at Γ.", "Spin–orbit coupling changes the gap by at most a third, and on average narrows the direct gaps by under a third of the least one, so the bands are taken not to be inverted by it."]}, "run_times": {"relaxation_and_ground_state": ["The learned potential PET-MAD, first guess at the structure, which DFT may not use (10 atoms): 12 s on 4 vCPUs (AMD EPYC).", "Our DFT code, r²SCAN single point, 5 runs (10 atoms): from 4 s (4×4×4 k-mesh, light settings) to 11 s (4×4×4 k-mesh, spin-polarised) on 4 vCPUs (Intel Xeon), summing to 36 s.", "Our DFT code, r²SCAN relaxation (10 atoms, 6×6×6 k-mesh, 7 steps): 32 s on 4 vCPUs (Intel Xeon).", "Our DFT code, r²SCAN single point with band energies, 3 runs (10 atoms, 5×5×5 k-mesh): from 5 s (bands at 2 k-points) to 12 s (bands at 47 k-points) on 4 vCPUs (Intel Xeon), summing to 24 s.", "Our DFT code, r²SCAN+SOC single point with band energies (10 atoms, 4×4×4 k-mesh, bands at 7 k-points): 46 s on 4 vCPUs (Intel Xeon).", "Our DFT code, r²SCAN+SOC single point with band energies (10 atoms, 4×4×4 k-mesh, with a search for the band edges over many further k-points): 57 s on 16 vCPUs (Intel Xeon).", "Together these used 25 vCPU-minutes."]}}